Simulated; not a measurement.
{"formula": "Pd8Al2Sn", "space_group": "Immm", "property": "orbital make-up of the electronic states", "method": {"name": "r²SCAN, with Löwdin's projections of the states", "program": "our DFT code", "known_error": "In our tests on 61 crystals, our DFT code and VASP agreed within 0.05 eV on a centre and 1 point on a share nine times in ten, but another choice of orbitals often changes a share by 10 to 60% of itself, and typically moves a centre by 0.1 eV, or by 0.3 for an early metal's d and 0.7 for a metal's p."}, "notes": ["Our DFT code projects the states on free atoms' orbitals, made orthogonal by Löwdin's method, and our own script averages over energy, so counts and shares are approximate.", "A shell's centre is the mean energy of the middle 80% of its filled states, over all its element's atoms, and its marks are the means around their 10% and 90% points. Its count includes its share of the bonds, so a formally empty shell has one too.", "Energies are from the Fermi level, and states are counted down to −12 eV, or −17 for Al 3p, Sn 5s and Sn 5p. A shell may have gaps between its marks, so its centre is a mean and needn't be a level. Weight in a distant band can pull a mark far out, and the centre too.", "Densities of states are of both spins, and are converged to about 5%, except beside narrow peaks and in dips. Those at the Fermi level are averaged over about 0.1 eV, so beside a steep edge they take in its tail.", "The rest of the states lies in shells that aren't named, such as most elements' outer s, or in no orbital, as between the atoms. Most metals' empty p shells aren't projected on, so their neighbours' counts and shares take in part of that weight.", "These states are calculated without spin–orbit coupling, which would split Sn 5p."], "values": {"filled_shells": {"Pd 4d": {"electrons_per_atom": 9.4, "centre_eV": -2.93, "lower_mark_eV": -4.9, "upper_mark_eV": -1.1}, "Al 3p": {"electrons_per_atom": 2.0, "centre_eV": -3.64, "lower_mark_eV": -5.8, "upper_mark_eV": -0.7}, "Sn 5s": {"electrons_per_atom": 1.3, "centre_eV": -8.16, "lower_mark_eV": -9.6, "upper_mark_eV": -1.8}, "Sn 5p": {"electrons_per_atom": 2.4, "centre_eV": -4.25, "lower_mark_eV": -6.0, "upper_mark_eV": -1.1}}, "states_at_the_fermi_level_per_eV_per_atom": 0.31, "mean_states_per_eV_per_atom_in_ranges_from_the_fermi_level": {"−1.5 to 0 eV": 0.87, "−0.3 to 0 eV": 0.33, "0 to 0.3 eV": 0.3, "0 to 1.5 eV": 0.31}, "shares_at_the_fermi_level_percent": {"Pd 4d": 50, "Al 3p": 18, "Sn 5p": 10, "Sn 5s": 3, "the rest": 20}, "states_at_the_fermi_level_per_eV_per_atom_of_its_element": {"Pd 4d": 0.21, "Al 3p": 0.31, "Sn 5s": 0.09, "Sn 5p": 0.33}}, "structure": {"cell": {"a": 4.077, "b": 6.897, "c": 12.068}, "sites": [["Pd", "4g", 0, 0.3057, 0], ["Pd", "4i", 0, 0, 0.1512], ["Pd", "8l", 0, 0.2202, 0.3373], ["Al", "4j", 0.5, 0, 0.3117], ["Sn", "2b", 0, 0.5, 0.5]], "relaxed_in": "r²SCAN", "starting_structure": "a calculated one from the Alexandria database"}, "ground_state": {"method": "r²SCAN", "program": "our DFT code", "energy_above_hull_meV_per_atom": 45, "magnetic_order": "none"}, "notes_on_the_results": {"notes": ["Within 1.5 eV of the Fermi level the density of states, per eV and atom and averaged over about 0.1 eV, is highest (1.72) at the lower end of that range. Within 1.5 eV of the Fermi level it is lowest (0.28) at +0.40 eV."]}, "run_times": {"this_property": ["Our DFT code, r²SCAN single point with density of states (11 atoms, 9×9×9 k-mesh, 17×17×17 k-mesh for the density of states): 1.7 min on 16 vCPUs (Intel Xeon)."]}}